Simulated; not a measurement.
{"formula": "Ta2Sb2S7", "space_group": "Imm2", "property": "relaxed structure and formation energy", "method": {"name": "r²SCAN+rVV10", "program": "dft"}, "notes": ["A learned potential took the relaxation's first steps, and DFT finished it. No distortion of lower symmetry was looked for, except any that an order of spins or orbitals brings, so the crystal may be unstable against one.", "The values with spin–orbit coupling rest on a further run, with no atom moved. All the others leave it out.", "The hull is built from a list of measured and predicted phases of these elements, in the same method. Most of those were relaxed by a learned potential and then loosely by DFT, which in a few left the potential's cell as it was.", "In our tests the cohesive energies of 22 transition metals missed by 0.4 eV per atom on average, and a compound carries its elements' errors in proportion.", "A label such as Ta1 counts that element's sites, in the structure's order.", "The formation energy is relative to bcc Ta, rhombohedral Sb and orthorhombic S₈.", "Our list of phases has no other structure of this formula, so none was compared."], "caution": "Some of these results are doubtful; see the notes after them.", "values": {"formation_energy_eV_per_atom": -0.696, "energy_above_hull_meV_per_atom": 108, "cohesive_energy_eV_per_atom": 4.68, "band_gap_eV": 0.37, "gap_is_direct": false, "least_direct_gap_eV": 0.69, "density_g_per_cm3": 4.92, "volume_Å3_per_atom": 25.47, "magnetic_order": "none", "formation_energy_with_spin_orbit_eV_per_atom": -0.689, "band_gap_with_spin_orbit_eV": 0.35, "least_direct_gap_with_spin_orbit_eV": 0.64, "dimensions_of_bonding": 3, "is_polar": true, "nearest_neighbours_Å": {"Ta–S": 2.4, "Sb–S": 2.48}, "neighbours": {"Ta1": "6 S (2 at 2.40 and 4 at 2.48 Å) and 4 Ta (2 at 3.42 and 2 at 3.47 Å) [TaS₆ trigonal prism]", "Ta2": "8 S (4 at 2.55, 2 at 2.58 and 2 at 2.75 Å) and 4 Ta (2 at 3.42 and 2 at 3.47 Å)", "Sb": "4 S (2 at 2.48, 1 at 2.60 and 1 at 2.80 Å) [SbS₄, all to one side, with angles of 75, 82, 89 and 148°]", "S1": "2 Ta at 2.58 Å and 2 Sb at 2.80 Å", "S2": "3 Ta (1 at 2.40 and 2 at 2.55 Å)", "S3": "2 Sb at 2.48 Å (89° apart) and 1 Ta at 2.75 Å", "S4": "2 Ta at 2.48 Å and 1 Sb at 2.60 Å"}, "shortest_distances_of_other_pairs_Å": {"Sb–Sb": 3.47}, "lowest_mixture_of_other_formulas": [{"formula": "TaS2", "space_group": "P6_3/mmc", "share_of_atoms": 0.545, "formation_energy_eV_per_atom": -1.209, "structure_is_from": "the Materials Project"}, {"formula": "Sb2S3", "space_group": "Pnma", "share_of_atoms": 0.455, "formation_energy_eV_per_atom": -0.319, "structure_is_from": "the Materials Project"}], "energy_above_that_mixture_meV_per_atom": 108}, "structure": {"cell": {"a": 3.467, "b": 13.276, "c": 12.176}, "sites": [["Ta", "2a", 0, 0, 0], ["Ta", "2b", 0, 0.5, 0.2583], ["Sb", "4d", 0, 0.2009, 0.5314], ["S", "2a", 0, 0, 0.6011], ["S", "4d", 0, 0.1147, 0.8477], ["S", "4d", 0, 0.3072, 0.1767], ["S", "4d", 0, 0.3909, 0.5844]], "relaxed_in": "r²SCAN+rVV10", "before_relaxation": {"source": "a calculated one from the Alexandria database", "space_group": "Imm2", "cell": {"a": 3.477, "b": 13.37, "c": 12.694}, "sites": [["Ta", "2a", 0, 0, 0], ["Ta", "2b", 0, 0.5, 0.2658], ["Sb", "4d", 0, 0.1987, 0.5447], ["S", "2a", 0, 0, 0.6149], ["S", "4d", 0, 0.1146, 0.8521], ["S", "4d", 0, 0.307, 0.187], ["S", "4d", 0, 0.392, 0.5829]]}}, "notes_on_the_results": {"notes": ["With a gap as narrow as this crystal's, r²SCAN+rVV10 can put the wrong valley lowest, as it does in Ge.", "Through its 6 S, Ta1 shares edges with 4 Ta, and corners with 4 Sb. Through its 8 S, Ta2 shares faces with 2 Ta, and edges with 2 Ta and 4 Sb. Through its 4 S, Sb shares edges with 2 Ta, and corners with 2 Ta and 3 Sb (Sb–S–Sb 89 to 145°).", "No moments survive from a start with parallel spins.", "The band gap is indirect, from a point near k = (0.27, 0, 0) to the zone-boundary point k = (0, 1, 0). The least direct gap lies at a point near k = (0.24, 0, 0.07). Here k is in the reciprocal axes of the conventional cell.", "In r²SCAN+rVV10, a gap as narrow as this crystal's is often half the real one, or less."], "on_the_method": {"known_error": "On compounds with a large volume per atom in our tests, it missed measured formation enthalpies by 0.06 eV per atom and volumes by 1.7% on average. Its competing phases and elements may have used any of our builds. Put on one zero, their energies agreed within 0.13 meV per atom in nine of ten, but about one magnetic run in fifty ended in another state."}}, "run_times": {"relaxation_and_ground_state": ["The learned potential PET-MAD, first guess at the structure, which DFT may not use (11 atoms): 11 s on 4 vCPUs (AMD EPYC).", "r²SCAN+rVV10 single point, 4 runs (11 atoms): from 12 s (48 k-points) to 26 s (160 k-points) on 4 vCPUs (AMD EPYC), summing to 82 s.", "r²SCAN+rVV10 relaxation, 2 runs (11 atoms, 81 k-points): 7 s (2 steps) and 16 s (7 steps) on 16 vCPUs (AMD EPYC).", "r²SCAN+rVV10 single point with band energies, 2 runs (11 atoms, 81 k-points): 9 s (bands at 41 k-points) and 17 s (bands at 102 k-points) on 16 vCPUs (AMD EPYC).", "r²SCAN+rVV10+SOC single point with band energies (11 atoms, 48 k-points, bands at 12 k-points): 15 s on 16 vCPUs (AMD EPYC).", "Together these used 23 vCPU-minutes."]}}